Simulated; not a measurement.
{"formula": "Na2ZnSi3O8", "space_group": "P2_1", "property": "elastic stiffness", "method": {"name": "r²SCAN, from the stresses under strains of about 1% with the atoms relaxed, at 0 K", "program": "dft", "known_error": "In our tests of r²SCAN on semiconductors and insulators without moments, the bulk modulus was typically 6% from the measured one (167 crystals), and the shear modulus 4%, mostly too high (57)."}, "notes": ["The constants are the independent ones, in Voigt's notation, with x along a and y in the plane of a and b.", "The first three moduli are a polycrystal's, as Hill's means of Reuss's and Voigt's bounds, and they give the sound speeds and the Debye temperature. The hydrostatic bulk modulus is a single crystal's, in the limit of zero pressure. The minimum conductivity is Cahill's estimate of what vibrations alone would carry in the same solid fully disordered, at high temperature, and isn't the crystal's.", "An elastically stable crystal can still have unstable vibrations.", "The remaining notes are on the crystal's structure and ground state.", "The gap in r²SCAN is typically 20 to 30% too narrow, by our tests."], "values": {"bulk_modulus_GPa": 51.3, "shear_modulus_GPa": 33.6, "young_modulus_GPa": 82.8, "poisson_ratio": 0.23, "elastically_stable": true, "elastic_constants_GPa": {"C11": 100, "C12": 38.0, "C13": 39.1, "C22": 104, "C23": 13.2, "C33": 87.4, "C44": 26.0, "C55": 33.6, "C66": 51.5, "C15": -7.9, "C25": -3.0, "C35": -5.3, "C46": -10.8}, "density_g_per_cm3": 3.04, "hydrostatic_bulk_modulus_GPa": 50.2, "bulk_modulus_bounds_GPa": [50.2, 52.5], "shear_modulus_bounds_GPa": [31.6, 35.7], "universal_anisotropy_index": 0.7, "bulk_over_shear_modulus": 1.53, "young_moduli_along_x_y_z_GPa": [72.0, 89.7, 72.0], "linear_compressibilities_along_x_y_z_per_TPa": [4.13, 7.08, 8.71], "longitudinal_sound_speed_km_per_s": 5.63, "transverse_sound_speed_km_per_s": 3.33, "mean_sound_speed_km_per_s": 3.69, "debye_temperature_K": 471, "minimum_lattice_thermal_conductivity_W_per_m_K": 1.3}, "measured": ["Measured: density 2.94 g/cm³ (monoclinic, single crystal)."], "structure": {"cell": {"a": 6.39, "b": 8.585, "c": 6.645, "beta": 103.78}, "sites": [["Na", "2a", 0.0895, 0, 0.4703], ["Na", "2a", 0.3309, 0.4392, 0.2181], ["Zn", "2a", 0.4662, 0.6284, 0.6056], ["Si", "2a", 0.0898, 0.1351, 0.9877], ["Si", "2a", 0.2528, 0.8174, 0.8956], ["Si", "2a", 0.3512, 0.3004, 0.7329], ["O", "2a", 0.0788, 0.9603, 0.8857], ["O", "2a", 0.1311, 0.2592, 0.8143], ["O", "2a", 0.1579, 0.6646, 0.9921], ["O", "2a", 0.2499, 0.1509, 0.2082], ["O", "2a", 0.2852, 0.7932, 0.6677], ["O", "2a", 0.2918, 0.4407, 0.5695], ["O", "2a", 0.4348, 0.1433, 0.6493], ["O", "2a", 0.4785, 0.8652, 0.0553]], "relaxed_in": "r²SCAN", "starting_structure": "a measured one from the Crystallography Open Database"}, "ground_state": {"method": "r²SCAN", "program": "dft", "energy_above_hull_meV_per_atom": 0, "magnetic_order": "none"}, "run_times": {"this_property": ["r²SCAN relaxation in a fixed cell for the elastic constants, 9 runs (28 atoms, 60 k-points): from 23 s (3 steps) to 60 s (6 steps) on 16 vCPUs (AMD EPYC), summing to 6.4 min."]}}